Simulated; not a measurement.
{"formula": "Mg3ZnO4", "space_group": "P-43m", "property": "effective masses", "method": {"name": "r²SCAN without spin–orbit coupling or phonons, as the bare bands' conductivity masses, averaged over each edge's carriers at 300 K", "program": "The DFT code and BoltzTraP2 26.3.1", "known_error": "We have no test on bands as narrow as its holes', whose masses depend strongly on the functional, and whose real carriers often hop as small polarons, while in our tests the electrons' masses of 12 semiconductors were 8% off HSE06's."}, "notes": ["The distance to the next band is the least at one k-point, among the states within 0.1 eV of the edge.", "The remaining notes are on the crystal's structure and ground state.", "The gap in r²SCAN is typically 20 to 30% too narrow, by our tests."], "caution": "The crystal's structure or ground state is in some doubt; see the notes after the results.", "values": {"electron_mass_mₑ": 0.34, "electron_density_of_states_mass_mₑ": 0.33, "effective_density_of_conduction_states_at_300_K_per_cm3": 4.8e+18, "conduction_bottom_at": "Γ", "distance_to_the_next_conduction_band_eV": 3.15, "hole_mass_mₑ": 3.2, "hole_density_of_states_mass_mₑ": 14, "effective_density_of_valence_states_at_300_K_per_cm3": 1.4e+21, "valence_top_at": "Γ", "distance_to_the_next_valence_band_eV": 0.0}, "structure": {"cell": {"a": 4.557}, "sites": [["Mg", "3c", 0, 0.5, 0.5], ["Zn", "1a", 0, 0, 0], ["O", "4e", 0.2518, 0.2518, 0.2518]], "relaxed_in": "r²SCAN", "starting_structure": "a calculated one from the Alexandria database"}, "ground_state": {"method": "r²SCAN", "program": "dft", "energy_above_hull_meV_per_atom": 107, "magnetic_order": "none"}, "notes_on_the_results": {"notes": ["Three bands meet at the valence top.", "The remaining notes are on the crystal's structure and ground state.", "Another structure of this formula, one from the Materials Project in space group Pm-3m, lies 85 meV per atom below the crystal."]}, "run_times": {"this_property": ["r²SCAN single point with band energies, 5 runs (8 atoms, 5×5×5 k-mesh): from 4 s (bands at 1 k-point) to 12 s (bands at 246 k-points) on 4 vCPUs (AMD EPYC), summing to 36 s.", "r²SCAN single point with band energies, 2 runs (8 atoms, 5×5×5 k-mesh, bands at 320 k-points): 4 to 9 s each on 16 vCPUs (AMD EPYC).", "BoltzTraP2, band interpolation and Boltzmann transport (8 atoms, 6 bands, 433 irreducible k-points): 36 s on 4 vCPUs (Intel Xeon).", "Together these used 8.3 vCPU-minutes."]}}